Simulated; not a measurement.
{"formula": "AgNb(PO4)2", "space_group": "C2/m", "property": "point defect", "of": {"defect": "Ag vacancy"}, "method": {"name": "r²SCAN supercell at one k-point, searched from several starting structures in PBEsol, corrected for its size, and set against HSE06's band edges", "program": "VASP 6.6.1, with our DFT code for the band edges and the permittivity, and pydefect 0.10.1 for the correction"}, "notes": ["Charges from +1 to −1 were calculated, in a supercell of 48 atoms whose images lie 9.6 Å apart. There, at one mean-value k-point, away from Γ, VASP relaxed nine defect structures with PBEsol, and then, with r²SCAN, the best at each charge that the defect held. A relaxation stops, often at its first step in the second functional, once it is predicted to gain under 4 meV more in the first or 8 meV in the second, and that gain is counted. One that runs out of steps may have up to 50 meV left. The size correction (after Kumagai and Oba) uses a static permittivity of 7.0 to 11.9 by axis.", "In such a compound of Nb, HSE06's gap may be too wide as well as too narrow, and the levels' depths err with it. The edges' error also passes into the formation energies of charged states, and of those with a shallow or localised carrier.", "The remaining notes are on the crystal's structure and ground state.", "r²SCAN puts Cu's and Ag's filled d levels too high, so such a compound's gap is typically 0.8 to 1.5 eV too narrow, and can close."], "caution": "Some of these results are doubtful; see the notes after them.", "values": {"host_band_gap_eV": 2.99, "stable_charges": [0, -1], "further_charges_may_be_stable": true, "transition_levels": [{"charges": "0/-1", "above_valence_band_eV": null, "below_conduction_band_eV": null}], "formation_energy_with_fermi_level_at_valence_band_top_eV": {"0": null, "-1": 2.27}, "formation_energy_with_fermi_level_in_mid_gap_eV": 0.78, "growth_for_these_energies": {"favours_the_defect": "most", "chemical_potentials_from_elements_at_0_K_eV": {"Ag": -0.23}, "in_equilibrium_with": ["the phases into which the crystal would decompose, in its place", "O₂ gas at 1000 K and 1 bar", "solid AgPO₃ from the Materials Project", "solid NbO(PO₄) from the Materials Project", "solid Ag₂Nb₂(P₂O₇)₃ (structure by analogy)"]}, "opposite_growth": {"chemical_potentials_from_elements_at_0_K_eV": {"Ag": 0.0}, "in_equilibrium_with": ["the phases into which the crystal would decompose, in its place", "elemental Ag"], "adds_to_formation_energy_eV": 0.23}}, "structure": {"cell": {"a": 8.635, "b": 5.275, "c": 8.038, "beta": 98.95}, "sites": [["Ag", "2a", 0, 0, 0], ["Nb", "2c", 0, 0, 0.5], ["P", "4i", 0.3177, 0, 0.2892], ["O", "4i", 0.1997, 0, 0.4176], ["O", "4i", 0.2401, 0, 0.1112], ["O", "8j", 0.076, 0.2647, 0.6672]], "relaxed_in": "r²SCAN", "starting_structure": "a calculated one from the Alexandria database"}, "ground_state": {"method": "r²SCAN", "program": "our DFT code", "energy_above_hull_meV_per_atom": 16, "magnetic_order": "none"}, "notes_on_the_results": {"notes": ["Aligned by the mean electrostatic potential, HSE06's valence-band top lies 0.82 eV below r²SCAN's, and its conduction-band bottom 0.36 eV above r²SCAN's, whose gap is 1.81 eV with the supercell's settings. Unless it is said below, a deep level stays put while those edges move, so its depth changes by that edge's shift.", "The level (0/−1) isn't settled: at a charge of 0, not every starting structure settled in the search for a distortion that traps its hole. It isn't known whether the defect can turn positive.", "At a charge of −1, its 2 nearest O (at first 2.13 Å away) move about 0.2 Å outwards.", "These energies put the crystal 16 meV per atom above its competing phases of other formulas, which is within the functional's error, so it is taken as level with them, which narrows the chemical potentials' range or fixes them.", "At a charge of +1 at least one starting structure didn't settle, or rearranged the whole cell, and is left out.", "These further numbers aren't settled. With a calculated band mass of 3.3 free-electron masses, a hydrogen-like model would bind the hole at a charge of 0 by roughly 0.45 eV, though it doesn't hold for so tight an orbit.", "These numbers aren't settled, and are only for information. With the Fermi level at the valence-band top, the formation energy came out at 2.03 eV or less at a charge of 0. A bound isn't a run's energy, but that of the next charge with a weakly bound carrier added.", "O₂ is taken as no richer than at 1000 K and 1 bar, and all else is at 0 K. With the Fermi level less than 0.72 eV below the conduction-band bottom its energy is below zero, so it would form until it had pushed the Fermi level back."], "on_the_method": {"known_error": "This sort of defect wasn't checked systematically, but donors' levels deeper than 0.1 eV were 0.4 eV from measured ones on average, and anion vacancies' 0.6 eV; formation energies were 0.5 eV off for Schottky and Frenkel pairs, nearly all in halides, and a like calculation of neutral oxygen vacancies was 0.8 eV off."}}, "run_times": {"this_property": ["Our DFT code, r²SCAN single point (12 atoms, 63 k-points): 8 s on 4 vCPUs (Intel Xeon).", "Our DFT code, HSE06 single point with band energies (12 atoms, 63 k-points, bands at 5 k-points): 1.8 min on 16 vCPUs (Intel Xeon).", "Our DFT code, r²SCAN single point with band energies (12 atoms, 108 k-points, bands at 4 k-points): 8 s on 4 vCPUs (Intel Xeon).", "Our DFT code, r²SCAN DFPT Γ-point phonons, permittivity and Born charges with their ground state (12 atoms, 96 k-points, further k-points of its own for the field's response): 28 s on 16 vCPUs (AMD EPYC).", "pydefect, finite-size charge corrections, 10 runs: 2 to 4 s each on 4 vCPUs, summing to 24 s.", "Its runs, timed or not, include those on the perfect crystal, and any on an element, but not those behind its hull of competing phases."]}}